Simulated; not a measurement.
{"series": "The ions of MoBrₙ(CO)3, in the gas", "what_changes": "the number of Br ligands, n", "about": "These values are gathered from the members' own records, and the series may have further members that aren't given here. A pair of members is compared in the methods that have both. The methods disagree on it if two put it in opposite orders, each by more than any stated margin, and it's otherwise too close to tell if one is within that margin. Signs are counted likewise. A percentage is null where the mean size is within the margin. Agreement between methods doesn't show that they're right.", "quantities": [{"quantity": "the vertical ionisation energy, in eV", "methods_and_checks": ["Single points in PySCF, in a triple-zeta basis with diffuse functions (quadruple zeta for CCSD(T)), on ωB97X-D3(BJ) structures, with a shared spin–orbit shift and, unless the value is vertical, zero-point energy. A member may never have been made. The check that follows covers only the members that are marked as within it. On 24 measured vertical ionisation energies of transition metals' compounds (d⁰ and d¹⁰ halides and oxides, metallocenes and two carbonyls), ωB97M-V is off by a mean of 0.22 eV (2.3%), which passes the limit of 5% that was set beforehand, as do its trends."], "members": [{"member": "Mo(CO)3", "note": "It's within the check.", "ωB97M-V": 8.07, "PBE0-D3(BJ)": 8.3, "r²SCAN-D4": 8.34, "B2GP-PLYP-D3(BJ)": 8.45, "CCSD(T)": 8.31}, {"member": "MoBr(CO)3", "ωB97M-V": 8.65, "PBE0-D3(BJ)": 8.71, "r²SCAN-D4": 8.69, "B2GP-PLYP-D3(BJ)": 8.82, "CCSD(T)": 8.73}, {"member": "MoBr2(CO)3", "note": "The methods disagree on the spin of MoBr2(CO)3: the triplet is lower in ωB97M-V, by up to 0.08 eV. The relaxed MoBr2(CO)3 is taken as the singlet in every method.", "ωB97M-V": 8.67, "PBE0-D3(BJ)": 8.63, "r²SCAN-D4": 8.56, "B2GP-PLYP-D3(BJ)": 8.66}], "agreement": {"margin": 0.05, "all methods": {"on_each_member's_sign": {"agree": 3, "disagree": 0}, "on_each_pair's_order": {"agree": 2, "disagree": 0, "too_close_to_tell": 1}}, "PBE0-D3(BJ) against ωB97M-V": {"on_each_member's_sign": {"agree": 3, "disagree": 0}, "on_each_pair's_order": {"agree": 2, "disagree": 0, "too_close_to_tell": 1}, "mean_difference": 0.0833, "mean_absolute_difference_as_percent_of_the_mean_size": 1.3, "mean_absolute_difference_in_changes_between_members_as_percent_of_their_mean_size": 45.0}, "r²SCAN-D4 against ωB97M-V": {"on_each_member's_sign": {"agree": 3, "disagree": 0}, "on_each_pair's_order": {"agree": 2, "disagree": 0, "too_close_to_tell": 1}, "mean_difference": 0.0667, "mean_absolute_difference_as_percent_of_the_mean_size": 1.7, "mean_absolute_difference_in_changes_between_members_as_percent_of_their_mean_size": 63.3}, "B2GP-PLYP-D3(BJ) against ωB97M-V": {"on_each_member's_sign": {"agree": 3, "disagree": 0}, "on_each_pair's_order": {"agree": 2, "disagree": 0, "too_close_to_tell": 1}, "mean_difference": 0.18, "mean_absolute_difference_as_percent_of_the_mean_size": 2.2, "mean_absolute_difference_in_changes_between_members_as_percent_of_their_mean_size": 65.0}, "CCSD(T) against ωB97M-V": {"on_each_member's_sign": {"agree": 2, "disagree": 0}, "on_each_pair's_order": {"agree": 1, "disagree": 0}, "mean_difference": 0.16, "mean_absolute_difference_as_percent_of_the_mean_size": 1.9, "mean_absolute_difference_in_changes_between_members_as_percent_of_their_mean_size": 27.6}}}, {"quantity": "the adiabatic ionisation energy, in eV", "methods_and_checks": ["Single points in PySCF, in a triple-zeta basis with diffuse functions (quadruple zeta for CCSD(T)), on ωB97X-D3(BJ) structures, with a shared spin–orbit shift and, unless the value is vertical, zero-point energy. A member may never have been made. Each ion has the lowest form that any start reached. Other isomers weren't searched for, and may lie lower. The check that follows covers only the members that are marked as within it. On 23 measured adiabatic ionisation energies of transition metals' compounds (small oxides, carbonyls, Cp compounds and three monofluorides), ωB97M-V is off by a mean of 0.22 eV (2.9%), which passes the limit of 5% that was set beforehand, as do its trends."], "members": [{"member": "Mo(CO)3", "note": "It's within the check. ωB97M-V is 0.37 eV from CCSD(T) for this value, so the main value is unsure.", "ωB97M-V": 7.71, "PBE0-D3(BJ)": 8.08, "r²SCAN-D4": 8.21, "B2GP-PLYP-D3(BJ)": 8.25, "CCSD(T)": 8.09}, {"member": "MoBr(CO)3", "ωB97M-V": 8.11, "PBE0-D3(BJ)": 8.37, "r²SCAN-D4": 8.46, "B2GP-PLYP-D3(BJ)": 8.45, "CCSD(T)": 8.31}, {"member": "MoBr2(CO)3", "note": "The methods disagree on the spin of MoBr2(CO)3: the triplet is lower in ωB97M-V, by up to 0.08 eV. The relaxed MoBr2(CO)3 is taken as the singlet in every method.", "ωB97M-V": 8.01, "PBE0-D3(BJ)": 8.29, "r²SCAN-D4": 8.36, "B2GP-PLYP-D3(BJ)": 8.21}], "agreement": {"margin": 0.05, "all methods": {"on_each_member's_sign": {"agree": 3, "disagree": 0}, "on_each_pair's_order": {"agree": 2, "disagree": 0, "too_close_to_tell": 1}}, "PBE0-D3(BJ) against ωB97M-V": {"on_each_member's_sign": {"agree": 3, "disagree": 0}, "on_each_pair's_order": {"agree": 3, "disagree": 0}, "mean_difference": 0.303, "mean_absolute_difference_as_percent_of_the_mean_size": 3.8, "mean_absolute_difference_in_changes_between_members_as_percent_of_their_mean_size": 27.5}, "r²SCAN-D4 against ωB97M-V": {"on_each_member's_sign": {"agree": 3, "disagree": 0}, "on_each_pair's_order": {"agree": 3, "disagree": 0}, "mean_difference": 0.4, "mean_absolute_difference_as_percent_of_the_mean_size": 5.0, "mean_absolute_difference_in_changes_between_members_as_percent_of_their_mean_size": 37.5}, "B2GP-PLYP-D3(BJ) against ωB97M-V": {"on_each_member's_sign": {"agree": 3, "disagree": 0}, "on_each_pair's_order": {"agree": 2, "disagree": 0, "too_close_to_tell": 1}, "mean_difference": 0.36, "mean_absolute_difference_as_percent_of_the_mean_size": 4.5, "mean_absolute_difference_in_changes_between_members_as_percent_of_their_mean_size": 85.0}, "CCSD(T) against ωB97M-V": {"on_each_member's_sign": {"agree": 2, "disagree": 0}, "on_each_pair's_order": {"agree": 1, "disagree": 0}, "mean_difference": 0.29, "mean_absolute_difference_as_percent_of_the_mean_size": 3.7, "mean_absolute_difference_in_changes_between_members_as_percent_of_their_mean_size": 45.0}}}, {"quantity": "the adiabatic electron affinity, in eV", "methods_and_checks": ["Single points in PySCF, in a triple-zeta basis with diffuse functions (quadruple zeta for CCSD(T)), on ωB97X-D3(BJ) structures, with a shared spin–orbit shift and, unless the value is vertical, zero-point energy. A member may never have been made. Each ion has the lowest form that any start reached. Other isomers weren't searched for, and may lie lower. The check that follows covers only the members that are marked as within it. On 36 measured adiabatic electron affinities of transition metals' compounds (mostly oxides and carbonyls, with only two halides), ωB97M-V is off by a mean of 0.20 eV (9.8%), which passes the limit of 12% that was set beforehand, as do its trends."], "members": [{"member": "Mo(CO)3", "note": "It's within the check.", "ωB97M-V": 1.08, "PBE0-D3(BJ)": 1.28, "r²SCAN-D4": 1.35, "B2GP-PLYP-D3(BJ)": 1.33, "CCSD(T)": 1.36}, {"member": "MoBr(CO)3", "ωB97M-V": 3.26, "PBE0-D3(BJ)": 3.47, "r²SCAN-D4": 3.54, "B2GP-PLYP-D3(BJ)": 3.72, "CCSD(T)": 3.6}, {"member": "MoBr2(CO)3", "note": "The methods disagree on the spin of MoBr2(CO)3: the triplet is lower in ωB97M-V, by up to 0.08 eV. The relaxed MoBr2(CO)3 is taken as the singlet in every method.", "ωB97M-V": 3.21, "PBE0-D3(BJ)": 3.3, "r²SCAN-D4": 3.36, "B2GP-PLYP-D3(BJ)": 3.33}], "agreement": {"margin": 0.05, "all methods": {"on_each_member's_sign": {"agree": 3, "disagree": 0}, "on_each_pair's_order": {"agree": 2, "disagree": 0, "too_close_to_tell": 1}}, "PBE0-D3(BJ) against ωB97M-V": {"on_each_member's_sign": {"agree": 3, "disagree": 0}, "on_each_pair's_order": {"agree": 2, "disagree": 0, "too_close_to_tell": 1}, "mean_difference": 0.167, "mean_absolute_difference_as_percent_of_the_mean_size": 6.6, "mean_absolute_difference_in_changes_between_members_as_percent_of_their_mean_size": 5.5}, "r²SCAN-D4 against ωB97M-V": {"on_each_member's_sign": {"agree": 3, "disagree": 0}, "on_each_pair's_order": {"agree": 2, "disagree": 0, "too_close_to_tell": 1}, "mean_difference": 0.233, "mean_absolute_difference_as_percent_of_the_mean_size": 9.3, "mean_absolute_difference_in_changes_between_members_as_percent_of_their_mean_size": 6.0}, "B2GP-PLYP-D3(BJ) against ωB97M-V": {"on_each_member's_sign": {"agree": 3, "disagree": 0}, "on_each_pair's_order": {"agree": 2, "disagree": 0, "too_close_to_tell": 1}, "mean_difference": 0.277, "mean_absolute_difference_as_percent_of_the_mean_size": 11.0, "mean_absolute_difference_in_changes_between_members_as_percent_of_their_mean_size": 15.6}, "CCSD(T) against ωB97M-V": {"on_each_member's_sign": {"agree": 2, "disagree": 0}, "on_each_pair's_order": {"agree": 1, "disagree": 0}, "mean_difference": 0.31, "mean_absolute_difference_as_percent_of_the_mean_size": 14.3, "mean_absolute_difference_in_changes_between_members_as_percent_of_their_mean_size": 2.8}}}, {"quantity": "the peak of the total cross section for ionisation by electrons, in Å²", "methods_and_checks": ["The binary-encounter-Bethe (BEB) model, on PySCF's Hartree–Fock orbitals with its threshold moved to DFT's ionisation energy, or on G₀W₀'s levels from ωB97X-D3(BJ). Both have core potentials beyond Ne. On 1 measured peak cross section of a transition metal's compound, BEB on Hartree–Fock's levels is off by 0.30 Å² (2.0%), but that is too few to judge."], "members": [{"member": "Mo(CO)3", "BEB on Hartree–Fock's levels": 14.1, "BEB on G₀W₀'s levels": 16.1}, {"member": "MoBr(CO)3", "BEB on Hartree–Fock's levels": 15.7, "BEB on G₀W₀'s levels": 18.5}, {"member": "MoBr2(CO)3", "note": "The methods disagree on the spin of MoBr2(CO)3: the triplet is lower in ωB97M-V, by up to 0.08 eV. The relaxed MoBr2(CO)3 is taken as the singlet in every method.", "BEB on Hartree–Fock's levels": 19.2, "BEB on G₀W₀'s levels": 22.4}], "agreement": {"BEB on G₀W₀'s levels against BEB on Hartree–Fock's levels": {"on_each_member's_sign": {"agree": 3, "disagree": 0}, "on_each_pair's_order": {"agree": 3, "disagree": 0}, "mean_difference": 2.67, "mean_absolute_difference_as_percent_of_the_mean_size": 16.3, "mean_absolute_difference_in_changes_between_members_as_percent_of_their_mean_size": 23.5}}}, {"quantity": "the mean static electronic polarisability, in Å³", "methods_and_checks": ["ωB97M-V without its VV10 term, in PySCF, with all electrons in x2c-TZVPPall and diffuse functions. The polarisability is the electronic part alone, from the dipole in small static fields. The check that follows covers only the members that are marked as within it. On 16 measured polarisabilities (of hydrides, halides, three metallocenes and OsO4), ωB97M-V is off by a mean of 0.31 Å³ (3.6%), which passes the limit of 6% that was set beforehand, as do its trends."], "members": [{"member": "Mo(CO)3", "ωB97M-V": 12.7}, {"member": "MoBr(CO)3", "ωB97M-V": 16.8}, {"member": "MoBr2(CO)3", "note": "The methods disagree on the spin of MoBr2(CO)3: the triplet is lower in ωB97M-V, by up to 0.08 eV. The relaxed MoBr2(CO)3 is taken as the singlet in every method.", "ωB97M-V": 20.1}]}]}